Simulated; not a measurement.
{"formula": "MgRuF6", "space_group": "R-3", "property": "electric field gradients and quadrupole couplings", "method": {"name": "r²SCAN", "program": "dft", "known_error": "In our tests on 74 crystals, none a known magnet or with a U, 83 quadrupole couplings lay typically 10% from the measured ones, but small ones can be far off, and in four salts with nearly degenerate d orbitals Fe's Mössbauer splittings were mostly 1.6 to 3 times too large."}, "notes": ["The gradients are for atoms at rest. Vzz is the tensor's principal value of largest size. A coupling is the size of eQVzz/h, for the isotope's tabulated quadrupole moment Q (Stone, IAEA, INDC(NDS)-0833, 2021).", "The remaining notes are on the crystal's structure and ground state.", "r²SCAN can choose the wrong magnetic order, or give one to a crystal that really has none."], "caution": "The crystal's structure or ground state is in some doubt; see the notes after the results.", "structure": {"cell": {"a": 5.036, "c": 13.68}, "sites": [["Mg", "3a", 0, 0, 0], ["Ru", "3b", 0, 0, 0.5], ["F", "18f", 0.0075, 0.378, 0.2493]], "relaxed_in": "r²SCAN", "starting_structure": "a calculated one, made by putting other elements into a structure from the Materials Project or the Crystallography Open Database and relaxing it with the learned potential PET-OMat"}, "values": {"sites": {"Mg": {"Vzz_1e21_V_per_m2": -0.53, "asymmetry": 0.28, "Vzz_axis": "towards a neighbouring F", "isotope": "25Mg", "quadrupole_coupling_size_MHz": 2.54, "highest_NQR_line_MHz": 0.75}, "Ru": {"Vzz_1e21_V_per_m2": 25.1, "asymmetry": 0.04, "isotope": "101Ru", "quadrupole_coupling_size_MHz": 279, "highest_NQR_line_MHz": 83.6}, "F": {"Vzz_1e21_V_per_m2": 14.9, "asymmetry": 0.22}}}, "ground_state": {"method": "r²SCAN", "program": "dft", "energy_above_hull_meV_per_atom": 0, "magnetic_order": "antiferromagnetic", "kind_of_order_is_decided_in_this_method": false}, "notes_on_the_results": {"notes": ["The gradients are those of the magnetic state, whose order, uneven filling of the orbitals or slight distortion can give a site a gradient or an asymmetry that the structure's symmetry forbids. Where it makes a site's atoms differ, the largest is given. Vzz runs from +14.4 to +14.9 at F. An NQR line leaves out the hyperfine field of that order, which would split it.", "The remaining notes are on the crystal's structure and ground state.", "The magnetic order is undecided, since the lowest states are too close to rank with confidence.", "A distortion to a lower symmetry strains the crystal by up to 1.0% and shifts atoms by up to 0.03 Å, which is averaged out in the structure that is given.", "Without a U, the gap in r²SCAN of a compound with moments on an open d shell can be several times too narrow.", "The ground state leaves out spin–orbit coupling, which is strong on Ru, and can change or remove the moments, and with them the order and any gap."]}, "run_times": {"this_property": ["r²SCAN single point with electric field gradients (16 atoms, 210 k-points, spin-polarised): 26 s on 16 vCPUs (AMD EPYC)."]}}